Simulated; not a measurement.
{"material": "amorphous SiO₂/largely crystalline HfO₂ with an oxide layer of 75% Po and 25% La", "family": "dipole layers between amorphous silica and largely crystalline hafnia", "design": {"dopant": "La", "codopant": "Po", "share": 75}, "added_cations_1e14_per_cm2": {"La": 1.81, "Po": 5.44}, "method": "Learned potentials made this structure. NEP89 quenched the two films, and PET-MAD relaxed them, and then, with every mass set to 25 u, melted the middle of the stack at 5000 K, held it at 3200 K for 4.5 ps, cooled it to 1400 K in 9 ps and then to 100 K, and relaxed it. r²SCAN at 500 eV (PAW, Γ point, dipole correction) then relaxed it for up to 12 steps, towards 0.12 eV/Å. Atoms tagged 0 stayed where the potentials put them, and those tagged 2 moved as one body. The undoped stacks' and crystalline oxides' values were calculated beforehand in the DFT code, with the same PAW files. A threshold shift is the vacuum step of a blank, which is the same stack with a layer of HfO₂, less this stack's.", "check_against_measurements": "This method missed its check: for six elements, differences between mean shifts were 0.32 V off, where 0.25 was allowed and predicting no change gives 0.44. That supports a large change's direction, and not its size. The other quantities are unchecked. No measured shift was compared for Po.", "limits": "There is no silicon channel, gate metal or fixed charge, and the layer was put at the interface by hand. The potentials have no explicit long-range electrostatics. PET-MAD's energies favour large dipoles more than r²SCAN's do, so it probably exaggerates differences between layers. The slab's free faces can set its gap. The melt's height is fixed by an assumed volume for each oxide, which the added thickness mostly repeats.", "note": "This is one small glass. Its step scatters from glass to glass by 0.6 to 1.2 V, depending on the layer, so only the mean of many is a prediction. A state's shares are as the DFT code divides it among the atoms, and another division would give other shares.", "zero_of_the_shifts": "The blank only adds HfO₂ to HfO₂, which should shift nothing, yet its vacuum step lies 0.26 ± 0.05 V from that of the stack with no layer, for an unknown cause. So the zero of these shifts is unsure by about that much, and those from the blank were mostly more negative than the measured ones.", "threshold_shift_of_all_cells_V": {"mean": -0.697, "standard_error": 0.066, "cells": 127, "mean_from_the_stack_with_no_layer": -0.438}, "r2SCAN": {"vacuum_step_hafnia_less_silica_eV": -0.807, "slab_gap_eV": 3.185, "highest_filled_state_shares": {"O": 0.95, "Si": 0.0, "Hf": 0.04, "Po": 0.0, "La": 0.01}, "lowest_empty_state_shares": {"O": 0.48, "Si": 0.02, "Hf": 0.02, "Po": 0.47, "La": 0.01}, "threshold_shift_V": -0.219, "largest_force_left_eV_per_angstrom": 0.067, "dopants": {"La": {"effective_coordination_number": 5.93, "oxygen_bond_angstrom": 2.459, "share_of_its_oxygens_on_Si": 0.43, "share_of_its_oxygens_on_Hf": 0.57}, "Po": {"effective_coordination_number": 3.75, "oxygen_bond_angstrom": 2.088, "share_of_its_oxygens_on_Si": 0.48, "share_of_its_oxygens_on_Hf": 0.38}}, "Si_O_Si_bridges": 40, "oxygens_on_one_Si": 16, "O_O_bonds": 0}, "structure_from_the_learned_potentials": {"cell_angstrom": [10.5, 10.5, 30.0], "elements": "O Si O Si O O O O O O Si O Si O O O O Si O Si O O O Si O O Si O O O O Si Si Si O O Si O Si O O O O O O O Si Si Si O Si O Si Si O Si O O O O Si O Si Si O O O O O O Si O O Hf O O O O O O O Hf O O Hf O O Hf Hf Hf Hf O O O O O Hf O O O O O Hf O Hf Hf Hf O Hf O Hf Hf O O O Hf O Hf Hf O O O O Hf O O O O O O Hf O O Hf O O Hf O O Hf Hf O O O O O O O O Po Po O O La La O O Po O O O O Po Po O O Po", "tags": "10001100010110110101101110011001111100011100111000100111100001000000010011211212221112221112221121211221212112211211211221221222211222112112221111111111111111111111111", "positions_angstrom": [[0.606, 0.565, 10.484], [8.499, 0.38, 6.645], [6.005, 5.307, 8.237], [9.253, 5.872, 7.18], [4.417, 9.557, 14.128], [6.972, 3.6, 10.065], [2.183, 1.842, 8.426], [8.112, 10.235, 8.088], [0.698, 2.908, 6.506], [6.671, 9.017, 9.681], [9.8, 2.844, 7.353], [0.434, 7.163, 10.456], [0.973, 1.843, 9.534], [5.594, 0.103, 7.619], [3.675, 3.595, 12.308], [6.619, 9.046, 12.225], [1.512, 9.627, 8.094], [7.614, 8.824, 11.0], [10.091, 1.973, 8.689], [9.458, 6.583, 10.058], [4.387, 4.245, 9.941], [7.318, 10.379, 5.633], [6.548, 1.041, 9.945], [4.069, 4.899, 11.373], [5.307, 5.607, 12.157], [7.854, 5.862, 6.348], [1.434, 7.113, 6.331], [10.258, 1.409, 12.801], [2.718, 8.258, 10.095], [1.994, 0.681, 6.065], [9.397, 4.352, 7.719], [8.972, 9.329, 14.919], [9.764, 0.683, 11.416], [0.693, 7.78, 13.975], [8.196, 7.346, 20.036], [2.777, 5.904, 11.274], [5.011, 2.874, 6.43], [5.503, 6.865, 6.13], [4.252, 7.87, 6.138], [8.322, 7.377, 10.912], [8.826, 0.454, 15.146], [8.821, 1.968, 10.907], [9.069, 6.907, 8.444], [4.816, 9.271, 5.422], [9.975, 8.853, 13.73], [0.006, 6.368, 14.373], [5.594, 8.852, 17.29], [2.5, 8.381, 8.486], [2.096, 2.129, 6.821], [8.59, 2.023, 6.623], [1.893, 7.279, 11.124], [5.71, 4.23, 5.849], [5.738, 3.947, 9.114], [0.637, 8.251, 16.767], [9.483, 5.055, 10.569], [7.185, 2.2, 10.881], [1.672, 7.774, 12.674], [1.685, 7.072, 7.95], [0.053, 6.23, 6.212], [9.991, 10.393, 6.339], [1.025, 9.971, 6.564], [7.143, 6.177, 14.581], [6.66, 10.376, 8.801], [6.28, 5.552, 6.636], [3.852, 8.416, 7.605], [5.303, 1.534, 5.548], [3.381, 3.003, 6.396], [5.571, 2.79, 7.975], [1.128, 8.597, 5.736], [1.084, 4.151, 16.54], [5.718, 0.02, 5.996], [2.946, 6.941, 5.645], [2.981, 6.568, 18.801], [9.9, 5.151, 15.837], [6.349, 9.215, 22.758], [1.247, 0.28, 15.025], [4.256, 4.708, 20.999], [6.346, 3.968, 22.76], [0.697, 7.299, 20.107], [8.099, 3.642, 24.57], [8.098, 8.894, 24.571], [4.596, 5.083, 23.053], [5.61, 4.152, 14.706], [1.117, 4.652, 20.967], [9.812, 8.671, 20.554], [9.847, 9.216, 22.755], [1.105, 1.2, 24.518], [8.097, 10.331, 23.045], [6.483, 8.996, 20.293], [4.632, 5.339, 19.162], [6.22, 5.6, 16.313], [9.85, 1.242, 22.564], [4.599, 1.2, 24.517], [2.845, 3.969, 22.76], [4.462, 4.552, 17.105], [4.418, 2.128, 20.367], [4.599, 10.33, 23.046], [6.653, 2.448, 12.374], [1.096, 3.64, 24.578], [9.65, 9.818, 18.923], [6.224, 6.201, 18.26], [6.348, 6.492, 22.568], [2.847, 7.746, 24.15], [8.964, 3.947, 14.57], [2.847, 2.493, 24.145], [2.766, 3.266, 17.178], [9.848, 2.496, 24.146], [1.027, 2.168, 20.108], [9.841, 3.343, 20.607], [1.093, 8.893, 24.572], [1.098, 5.081, 23.053], [0.833, 0.506, 18.838], [8.278, 4.671, 21.011], [2.85, 1.246, 22.558], [8.451, 2.146, 19.909], [2.819, 3.088, 20.809], [4.593, 3.64, 24.574], [6.406, 2.257, 20.484], [1.126, 5.721, 19.11], [9.851, 3.965, 22.759], [8.091, 1.203, 24.515], [0.952, 10.026, 20.771], [1.104, 6.453, 24.522], [1.096, 10.332, 23.045], [6.442, 0.54, 19.525], [2.852, 6.496, 22.566], [2.846, 9.221, 22.763], [9.847, 6.492, 22.568], [8.099, 6.452, 24.523], [9.849, 4.625, 18.983], [7.926, 5.517, 19.196], [6.346, 1.243, 22.559], [4.599, 8.89, 24.571], [6.348, 7.744, 24.15], [8.183, 5.303, 16.979], [6.361, 3.973, 19.37], [9.848, 7.748, 24.147], [4.676, 9.754, 20.936], [2.5, 1.42, 17.802], [6.346, 2.495, 24.143], [8.1, 5.082, 23.05], [4.598, 6.45, 24.528], [6.853, 8.782, 18.299], [5.026, 7.32, 20.195], [1.463, 9.308, 17.682], [3.234, 2.532, 15.281], [1.172, 3.109, 10.569], [8.843, 9.894, 11.228], [2.712, 4.102, 19.013], [10.335, 3.658, 12.038], [10.463, 1.719, 15.211], [7.449, 8.882, 14.848], [1.253, 3.815, 13.601], [3.294, 10.357, 15.957], [7.952, 0.456, 17.782], [10.19, 1.418, 17.364], [5.465, 7.573, 16.219], [3.22, 4.219, 14.166], [1.538, 8.164, 15.349], [9.639, 8.77, 16.312], [4.158, 8.999, 18.114], [0.402, 6.727, 17.316], [6.978, 4.526, 13.235], [3.301, 8.395, 19.957], [8.124, 9.799, 21.069], [5.702, 10.287, 16.578], [5.79, 8.164, 13.861]]}, "structure_after_r2SCAN": {"cell_angstrom": [10.5, 10.5, 30.0], "elements": "O Si O Si O O O O O O Si O Si O O O O Si O Si O O O Si O O Si O O O O Si Si Si O O Si O Si O O O O O O O Si Si Si O Si O Si Si O Si O O O O Si O Si Si O O O O O O Si O O Hf O O O O O O O Hf O O Hf O O Hf Hf Hf Hf O O O O O Hf O O O O O Hf O Hf Hf Hf O Hf O Hf Hf O O O Hf O Hf Hf O O O O Hf O O O O O O Hf O O Hf O O Hf O O Hf Hf O O O O O O O O Po Po O O La La O O Po O O O O Po Po O O Po", "tags": "10001100010110110101101110011001111100011100111000100111100001000000010011211212221112221112221121211221212112211211211221221222211222112112221111111111111111111111111", "positions_angstrom": [[0.575, 0.515, 10.438], [8.499, 0.38, 6.645], [6.005, 5.307, 8.237], [9.253, 5.872, 7.18], [4.149, 9.372, 13.921], [6.926, 3.581, 10.118], [2.183, 1.842, 8.426], [8.112, 10.235, 8.088], [0.698, 2.908, 6.506], [6.633, 8.988, 9.634], [9.8, 2.844, 7.353], [0.339, 7.247, 10.388], [0.971, 1.812, 9.526], [5.594, 0.103, 7.619], [3.555, 3.492, 12.19], [6.563, 9.01, 12.198], [1.512, 9.627, 8.094], [7.545, 8.769, 10.968], [10.091, 1.973, 8.689], [9.402, 6.577, 10.051], [4.351, 4.241, 9.88], [7.318, 10.379, 5.633], [6.47, 1.014, 9.942], [3.913, 4.85, 11.301], [5.062, 5.588, 12.164], [7.854, 5.862, 6.348], [1.434, 7.113, 6.331], [10.166, 1.326, 12.732], [2.684, 8.224, 10.104], [1.994, 0.681, 6.065], [9.397, 4.352, 7.719], [8.683, 9.153, 14.775], [9.707, 0.614, 11.337], [0.42, 7.596, 13.86], [7.847, 7.05, 19.826], [2.589, 5.807, 11.15], [5.011, 2.874, 6.43], [5.503, 6.865, 6.13], [4.252, 7.87, 6.138], [8.212, 7.298, 10.895], [8.505, 0.278, 14.909], [8.761, 1.888, 10.818], [9.069, 6.907, 8.444], [4.816, 9.271, 5.422], [9.704, 8.671, 13.597], [-0.306, 6.193, 14.217], [5.217, 8.612, 17.117], [2.5, 8.381, 8.486], [2.096, 2.129, 6.821], [8.59, 2.023, 6.623], [1.79, 7.232, 11.072], [5.71, 4.23, 5.849], [5.738, 3.947, 9.114], [0.307, 8.034, 16.644], [9.503, 5.064, 10.599], [7.142, 2.139, 10.876], [1.502, 7.624, 12.642], [1.685, 7.072, 7.95], [0.053, 6.23, 6.212], [9.991, 10.393, 6.339], [1.025, 9.971, 6.564], [6.928, 6.019, 14.51], [6.66, 10.376, 8.801], [6.28, 5.552, 6.636], [3.852, 8.416, 7.605], [5.303, 1.534, 5.548], [3.381, 3.003, 6.396], [5.571, 2.79, 7.975], [1.128, 8.597, 5.736], [0.648, 3.897, 16.367], [5.718, 0.02, 5.996], [2.946, 6.941, 5.645], [2.539, 6.329, 18.584], [9.555, 5.015, 15.717], [5.901, 8.946, 22.554], [0.913, 0.102, 14.964], [3.824, 4.452, 20.79], [5.899, 3.699, 22.555], [0.308, 7.069, 19.917], [7.652, 3.373, 24.366], [7.651, 8.624, 24.367], [4.149, 4.813, 22.849], [5.444, 3.927, 14.557], [0.686, 4.384, 20.768], [9.37, 8.409, 20.368], [9.4, 8.947, 22.55], [0.658, 0.931, 24.314], [7.65, 10.062, 22.84], [5.997, 8.779, 20.125], [4.215, 5.124, 18.976], [5.878, 5.414, 16.166], [9.403, 0.972, 22.359], [4.152, 0.931, 24.313], [2.397, 3.7, 22.556], [4.052, 4.379, 16.861], [3.993, 1.874, 20.175], [4.152, 10.061, 22.841], [6.66, 2.339, 12.383], [0.648, 3.371, 24.374], [9.242, 9.587, 18.748], [5.844, 5.971, 18.093], [5.9, 6.223, 22.364], [2.4, 7.477, 23.945], [8.666, 3.813, 14.335], [2.4, 2.224, 23.941], [2.363, 3.052, 16.99], [9.401, 2.226, 23.942], [0.605, 1.915, 19.918], [9.409, 3.061, 20.42], [0.646, 8.624, 24.368], [0.65, 4.811, 22.848], [0.42, 0.254, 18.674], [7.809, 4.344, 20.806], [2.403, 0.977, 22.353], [8.02, 1.896, 19.664], [2.4, 2.82, 20.626], [4.146, 3.371, 24.369], [5.969, 2.032, 20.309], [0.715, 5.461, 18.972], [9.403, 3.696, 22.554], [7.643, 0.934, 24.311], [0.547, 9.764, 20.569], [0.656, 6.183, 24.317], [0.649, 10.063, 22.84], [5.992, 0.305, 19.358], [2.405, 6.227, 22.361], [2.399, 8.951, 22.559], [9.4, 6.223, 22.364], [7.652, 6.183, 24.319], [9.448, 4.367, 18.805], [7.525, 5.243, 19.018], [5.898, 0.973, 22.355], [4.152, 8.62, 24.367], [5.901, 7.475, 23.946], [7.814, 5.003, 16.827], [5.898, 3.718, 19.146], [9.401, 7.479, 23.943], [4.192, 9.511, 20.729], [2.073, 1.208, 17.567], [5.898, 2.226, 23.939], [7.652, 4.813, 22.846], [4.15, 6.18, 24.323], [6.459, 8.536, 18.144], [4.575, 7.07, 19.992], [1.122, 9.036, 17.615], [2.953, 2.358, 15.09], [1.152, 3.059, 10.568], [8.796, 9.819, 11.145], [2.307, 3.851, 18.814], [10.278, 3.578, 11.987], [10.118, 1.517, 15.116], [7.171, 8.663, 14.812], [1.145, 3.873, 13.474], [2.986, 10.152, 15.754], [7.526, 0.234, 17.631], [9.773, 1.19, 17.191], [5.096, 7.362, 16.019], [3.146, 4.055, 14.061], [1.237, 7.955, 15.255], [9.353, 8.629, 16.174], [3.772, 8.75, 17.911], [-0.012, 6.497, 17.128], [6.867, 4.42, 13.16], [2.851, 8.146, 19.723], [7.678, 9.523, 20.862], [5.35, 10.056, 16.413], [5.569, 8.039, 13.693]]}, "run_times": ["melt and quench of 2 cells with the learned potential PET-MAD, 64 runs (167 atoms): 2,121 to 5,614 s each on 4 vCPUs (AMD EPYC, Intel Xeon).", "r²SCAN relaxation, 128 runs (167 atoms): 525 to 2,650 s each on 16 vCPUs (AMD EPYC, Intel Xeon).", "HSE06 single point, 4 runs (167 atoms): 605 to 1,013 s each on 16 vCPUs (AMD EPYC)."]}